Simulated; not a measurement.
{"formula": "Ni2PtSn", "space_group": "P4/mmm", "property": "relaxed structure and formation energy", "method": {"name": "r²SCAN", "program": "our DFT code", "known_error": "On alloys and other crystals with few anions or none in our tests, it missed measured formation enthalpies by 0.05 eV per atom and volumes by 1.5% on average. Its competing phases and elements may have used one too. Put on one zero, their energies agreed within 0.13 meV per atom in nine of ten, but about one magnetic run in fifty ended in another state."}, "notes": ["A learned potential took the relaxation's first steps, and DFT finished it. No distortion of lower symmetry was looked for, except any that an order of spins or orbitals brings, so the crystal may be unstable against one.", "The values with spin–orbit coupling rest on a further run, with no atom moved. All the others leave it out. In our tests on six compounds, our DFT code and VASP differed by 0.01 eV per atom on average in the coupling's effect on the formation energy.", "The hull is built from a list of measured and predicted phases of these elements, in the same method. Most of those were relaxed by a learned potential and then loosely by DFT, which in a few left the potential's cell as it was.", "In our tests the cohesive energies of 22 transition metals missed by 0.4 eV per atom on average, and a compound carries its elements' errors in proportion.", "The states at the Fermi level are averaged over about 0.1 eV.", "The formation energy is relative to ferromagnetic fcc Ni, fcc Pt and grey Sn.", "Our list of phases has no other structure of this formula, so none was compared.", "r²SCAN puts grey tin, the reference for Sn, about 0.1 eV per atom too far below white tin, the metal (against the real difference in Mehl et al., arXiv:2010.07168). So a metal's formation energy can be about 0.1 eV too high for each Sn atom, as our fit to measured intermetallics also finds, with a wide scatter. That changes its energy above the hull only where elemental Sn is a competing phase."], "structure": {"cell": {"a": 3.866, "c": 3.712}, "sites": [["Ni", "2e", 0, 0.5, 0.5], ["Pt", "1a", 0, 0, 0], ["Sn", "1c", 0.5, 0.5, 0]], "relaxed_in": "r²SCAN", "before_relaxation": {"source": "a calculated one from the Open Quantum Materials Database", "space_group": "P4/mmm", "cell": {"a": 3.902, "c": 3.75}, "sites": [["Ni", "2e", 0, 0.5, 0.5], ["Pt", "1a", 0, 0, 0], ["Sn", "1c", 0.5, 0.5, 0]]}}, "values": {"formation_energy_eV_per_atom": -0.263, "energy_above_hull_meV_per_atom": 41, "cohesive_energy_eV_per_atom": 4.82, "band_gap_eV": 0.0, "states_at_fermi_level_per_eV_per_atom": 0.36, "unenhanced_sommerfeld_coefficient_mJ_per_K2_per_mol_of_atoms": 0.85, "density_g_per_cm3": 12.91, "volume_Å3_per_atom": 13.87, "magnetic_order": "none", "formation_energy_with_spin_orbit_eV_per_atom": -0.251, "band_gap_with_spin_orbit_eV": 0.0, "states_at_fermi_level_with_spin_orbit_per_eV_per_atom": 0.38, "dimensions_of_bonding": 3, "is_polar": false, "nearest_neighbours_Å": {"Ni–Pt": 2.68, "Ni–Sn": 2.68}, "neighbours": {"Ni": "4 Pt at 2.68 Å, 4 Sn at 2.68 Å and 4 Ni at 2.73 Å [cuboctahedron]", "Pt": "8 Ni at 2.68 Å and 4 Sn at 2.73 Å [cuboctahedron]", "Sn": "8 Ni at 2.68 Å and 4 Pt at 2.73 Å [cuboctahedron]"}, "shortest_distances_of_other_pairs_Å": {"Pt–Pt": 3.71, "Sn–Sn": 3.71}, "lowest_mixture_of_other_formulas": [{"formula": "PtSn", "space_group": "P6_3/mmc", "share_of_atoms": 0.5, "formation_energy_eV_per_atom": -0.607, "structure_is_from": "the Materials Project"}, {"formula": "Ni", "share_of_atoms": 0.5}], "energy_above_that_mixture_meV_per_atom": 41}, "notes_on_the_results": {"notes": ["The relaxed crystal is itself among the listed phases, one from OQMD.", "No lower state came from starting with parallel or opposed spins."]}, "run_times": {"relaxation_and_ground_state": ["The learned potential PET-OMat, first guess at the structure, which DFT may not use (4 atoms): 7 s on 4 vCPUs (Intel Xeon).", "Our DFT code, r²SCAN single point, 11 runs: from 6 s (4 atoms, 588 k-points, light settings) to 18 s (8 atoms, 300 k-points, spin-polarised, light settings) on 4 vCPUs (AMD EPYC), summing to 1.9 min.", "Our DFT code, r²SCAN relaxation (4 atoms, 640 k-points, 6 steps): 11 s on 4 vCPUs (AMD EPYC).", "Our DFT code, r²SCAN relaxation (4 atoms, 3,744 k-points, 5 steps): 15 s on 16 vCPUs (AMD EPYC).", "Our DFT code, r²SCAN single point with band energies (4 atoms, 768 k-points, bands at 322 k-points): 11 s on 4 vCPUs (AMD EPYC).", "Our DFT code, r²SCAN single point with density of states (4 atoms, 2,662 k-points): 15 s on 4 vCPUs (AMD EPYC).", "Our DFT code, r²SCAN+SOC single point with density of states (4 atoms, 2,662 k-points): 19 s on 16 vCPUs (AMD EPYC).", "Together these used 20 vCPU-minutes."]}}